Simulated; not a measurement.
{"material": "amorphous SiO₂/largely crystalline HfO₂ with an oxide layer of 50% Ce and 50% Nb", "family": "dipole layers between amorphous silica and largely crystalline hafnia", "design": {"dopant": "Nb", "codopant": "Ce", "share": 50}, "added_cations_1e14_per_cm2": {"Ce": 3.63, "Nb": 3.63}, "method": "Learned potentials made this structure. NEP89 quenched the two films, and PET-MAD relaxed them, and then, with every mass set to 25 u, melted the middle of the stack at 5000 K, held it at 3200 K for 4.5 ps, cooled it to 1400 K in 9 ps and then to 100 K, and relaxed it. r²SCAN at 500 eV (PAW, Γ point, dipole correction) then relaxed it for up to 12 steps, towards 0.12 eV/Å. Atoms tagged 0 stayed where the potentials put them, and those tagged 2 moved as one body. The undoped stacks' and crystalline oxides' values were calculated beforehand in the DFT code, with the same PAW files. A threshold shift is the vacuum step of a blank, which is the same stack with a layer of HfO₂, less this stack's.", "check_against_measurements": "This method missed its check: for six elements, differences between mean shifts were 0.32 V off, where 0.25 was allowed and predicting no change gives 0.44. That supports a large change's direction, and not its size. The other quantities are unchecked. No measured shift was compared for Ce. No measured shift was compared for Nb.", "limits": "There is no silicon channel, gate metal or fixed charge, and the layer was put at the interface by hand. The potentials have no explicit long-range electrostatics. PET-MAD's energies favour large dipoles more than r²SCAN's do, so it probably exaggerates differences between layers. The slab's free faces can set its gap. The melt's height is fixed by an assumed volume for each oxide, which the added thickness mostly repeats.", "note": "This is one small glass. Its step scatters from glass to glass by 0.6 to 1.2 V, depending on the layer, so only the mean of many is a prediction. A state's shares are as the DFT code divides it among the atoms, and another division would give other shares.", "zero_of_the_shifts": "The blank only adds HfO₂ to HfO₂, which should shift nothing, yet its vacuum step lies 0.26 ± 0.05 V from that of the stack with no layer, for an unknown cause. So the zero of these shifts is unsure by about that much, and those from the blank were mostly more negative than the measured ones.", "threshold_shift_of_all_cells_V": {"mean": -0.477, "standard_error": 0.052, "cells": 123, "mean_from_the_stack_with_no_layer": -0.204}, "r2SCAN": {"vacuum_step_hafnia_less_silica_eV": -1.58, "slab_gap_eV": 1.565, "highest_filled_state_shares": {"Si": 0.0, "O": 0.95, "Hf": 0.04, "Ce": 0.0, "Nb": 0.0}, "lowest_empty_state_shares": {"Si": 0.0, "O": 0.03, "Hf": 0.0, "Ce": 0.96, "Nb": 0.0}, "threshold_shift_V": -0.215, "largest_force_left_eV_per_angstrom": 0.594, "dopants": {"Ce": {"effective_coordination_number": 5.11, "oxygen_bond_angstrom": 2.258, "share_of_its_oxygens_on_Si": 0.24, "share_of_its_oxygens_on_Hf": 0.47}, "Nb": {"effective_coordination_number": 5.05, "oxygen_bond_angstrom": 1.941, "share_of_its_oxygens_on_Si": 0.22, "share_of_its_oxygens_on_Hf": 0.44}}, "Si_O_Si_bridges": 43, "oxygens_on_one_Si": 10, "O_O_bonds": 0}, "structure_from_the_learned_potentials": {"cell_angstrom": [10.5, 10.5, 30.0], "elements": "Si O O Si O O Si O O O O O O O O O O O Si Si O Si O O O O Si Si O O Si O O Si Si O Si O Si Si O O O O Si Si O O O O O O O Si Si O O O Si Si Si O O Si O O O Si O O O Si O O O O Hf O O O O Hf O O O O Hf O O O O O O Hf O Hf O O Hf O O O O Hf Hf Hf Hf Hf O Hf Hf Hf Hf O Hf Hf Hf O Hf O O O O Hf O Hf O O O O O O O O O O Hf O O Hf O Hf O O O O O O Ce O O O O O Nb Ce O Ce Nb Ce O Nb O O O Nb O O O O", "tags": "00100110100011011001000010011011101100100111100001101101110010010111010111121121111211222212122221221222112121112122112211122111221212221122211211111111111111111111111111", "positions_angstrom": [[9.808, 4.388, 6.241], [6.827, 3.411, 8.035], [9.395, 6.713, 12.442], [0.954, 9.727, 6.689], [6.502, 7.398, 5.693], [4.993, 6.798, 10.065], [2.908, 4.444, 9.307], [2.878, 5.903, 8.597], [8.625, 7.483, 10.02], [0.759, 0.532, 5.703], [5.803, 4.938, 6.245], [9.678, 7.114, 7.697], [4.837, 5.526, 12.388], [3.262, 1.616, 11.823], [9.866, 4.404, 7.856], [2.978, 8.283, 9.509], [9.67, 3.057, 10.198], [4.779, 7.23, 7.53], [6.358, 0.833, 6.677], [9.787, 1.56, 10.804], [8.28, 4.0, 5.847], [10.03, 7.358, 6.134], [0.396, 3.266, 5.749], [7.738, 0.859, 7.576], [6.36, 4.65, 10.366], [0.888, 8.255, 6.008], [6.811, 3.658, 6.439], [9.875, 6.891, 10.908], [2.436, 9.657, 11.682], [4.859, 0.7, 7.393], [10.463, 4.164, 9.327], [2.821, 7.114, 11.924], [8.665, 0.844, 14.776], [3.263, 0.778, 7.827], [5.829, 3.483, 9.36], [2.915, 4.644, 10.902], [3.914, 7.117, 8.873], [10.159, 9.804, 7.711], [4.438, 1.11, 10.754], [6.037, 6.415, 6.888], [4.265, 3.652, 8.854], [6.156, 2.575, 16.351], [5.666, 2.139, 10.303], [1.505, 3.712, 9.042], [3.242, 5.546, 12.176], [0.844, 1.93, 6.554], [7.196, 6.24, 8.047], [6.655, 10.052, 5.696], [10.175, 5.834, 5.567], [0.846, 1.139, 10.848], [10.39, 5.513, 10.225], [2.39, 1.992, 7.117], [0.598, 7.961, 10.762], [1.915, 0.706, 11.967], [7.415, 8.677, 6.09], [9.085, 1.362, 12.221], [6.883, 6.903, 11.992], [3.48, 0.809, 9.443], [9.21, 0.554, 8.223], [8.287, 7.394, 8.465], [4.843, 2.021, 15.498], [6.299, 2.237, 5.832], [8.869, 8.301, 5.446], [2.168, 8.24, 10.93], [10.222, 1.77, 7.753], [3.329, 7.922, 20.37], [6.94, 2.975, 13.673], [5.858, 5.979, 11.189], [7.6, 8.695, 7.732], [9.025, 0.524, 9.803], [2.43, 9.941, 7.357], [2.674, 4.156, 14.866], [0.169, 9.507, 15.846], [3.833, 1.426, 16.595], [2.223, 2.659, 20.5], [6.226, 9.022, 24.543], [7.321, 4.156, 15.25], [0.703, 4.031, 18.269], [2.728, 9.024, 24.545], [8.309, 8.049, 15.582], [1.58, 6.256, 19.483], [1.155, 8.038, 20.262], [7.584, 1.912, 19.239], [4.472, 6.619, 22.541], [2.558, 5.345, 15.988], [4.594, 4.286, 19.048], [4.471, 2.621, 24.117], [9.724, 6.583, 24.502], [0.974, 9.344, 22.732], [2.724, 3.77, 24.554], [8.437, 7.033, 18.058], [6.222, 1.328, 24.488], [1.313, 3.382, 15.223], [2.725, 10.459, 23.011], [0.967, 1.373, 22.532], [6.226, 10.459, 23.015], [4.47, 1.368, 22.531], [5.217, 0.834, 14.453], [9.726, 10.463, 23.018], [9.726, 9.026, 24.549], [9.561, 5.041, 20.913], [4.475, 9.342, 22.726], [7.975, 1.372, 22.535], [4.476, 7.875, 24.121], [0.998, 1.079, 20.329], [7.988, 10.426, 19.799], [0.972, 2.621, 24.122], [3.823, 6.163, 19.488], [6.219, 3.77, 24.544], [0.966, 4.326, 20.171], [8.142, 6.685, 20.031], [8.225, 3.299, 20.66], [7.977, 7.875, 24.122], [9.771, 7.628, 20.573], [6.223, 5.21, 23.021], [2.723, 5.21, 23.027], [4.245, 3.036, 20.706], [4.708, 1.814, 19.141], [0.975, 7.877, 24.127], [9.722, 1.331, 24.492], [2.735, 8.698, 14.315], [5.734, 6.704, 20.074], [9.735, 0.0, 20.796], [9.724, 5.213, 23.028], [7.978, 6.621, 22.54], [5.232, 8.735, 20.444], [6.193, 3.445, 21.048], [0.308, 6.751, 16.492], [7.975, 4.095, 22.735], [7.978, 9.344, 22.729], [2.966, 4.866, 20.954], [2.725, 6.582, 24.498], [4.069, 3.311, 14.85], [2.72, 1.328, 24.483], [0.974, 4.097, 22.74], [6.228, 6.58, 24.492], [6.225, 3.367, 18.354], [4.177, 6.875, 17.659], [4.47, 4.092, 22.729], [7.973, 2.624, 24.122], [9.722, 3.772, 24.554], [0.418, 4.704, 16.487], [9.107, 4.113, 15.919], [0.97, 6.624, 22.544], [9.45, 9.061, 13.324], [7.648, 4.6, 19.255], [6.389, 4.973, 16.92], [2.513, 4.922, 13.438], [4.504, 9.148, 13.549], [4.991, 7.884, 15.315], [6.228, 10.475, 20.979], [1.824, 0.856, 18.525], [6.823, 9.08, 13.438], [5.25, 0.006, 11.623], [10.154, 10.413, 14.306], [2.59, 7.631, 16.252], [2.393, 10.261, 20.914], [6.353, 7.125, 16.697], [9.651, 8.363, 17.167], [7.124, 1.026, 13.095], [7.219, 6.048, 14.547], [3.572, 0.402, 18.133], [3.026, 9.44, 17.06], [10.132, 2.651, 20.404], [0.621, 8.606, 18.434], [7.98, 7.57, 13.545], [7.297, 8.531, 20.008], [1.209, 0.718, 13.42], [4.939, 9.629, 18.756], [8.66, 9.762, 18.014]]}, "structure_after_r2SCAN": {"cell_angstrom": [10.5, 10.5, 30.0], "elements": "Si O O Si O O Si O O O O O O O O O O O Si Si O Si O O O O Si Si O O Si O O Si Si O Si O Si Si O O O O Si Si O O O O O O O Si Si O O O Si Si Si O O Si O O O Si O O O Si O O O O Hf O O O O Hf O O O O Hf O O O O O O Hf O Hf O O Hf O O O O Hf Hf Hf Hf Hf O Hf Hf Hf Hf O Hf Hf Hf O Hf O O O O Hf O Hf O O O O O O O O O O Hf O O Hf O Hf O O O O O O Ce O O O O O Nb Ce O Ce Nb Ce O Nb O O O Nb O O O O", "tags": "00100110100011011001000010011011101100100111100001101101110010010111010111121121111211222212122221221222112121112122112211122111221212221122211211111111111111111111111111", "positions_angstrom": [[9.808, 4.388, 6.241], [6.827, 3.411, 8.035], [9.409, 6.812, 12.421], [0.954, 9.727, 6.689], [6.502, 7.398, 5.693], [4.987, 6.754, 10.033], [2.906, 4.441, 9.3], [2.878, 5.903, 8.597], [8.656, 7.522, 10.004], [0.759, 0.532, 5.703], [5.803, 4.938, 6.245], [9.678, 7.114, 7.697], [4.856, 5.509, 12.363], [3.29, 1.613, 11.812], [9.866, 4.404, 7.856], [3.012, 8.319, 9.474], [9.69, 3.063, 10.22], [4.779, 7.23, 7.53], [6.358, 0.833, 6.677], [9.817, 1.561, 10.816], [8.28, 4.0, 5.847], [10.03, 7.358, 6.134], [0.396, 3.266, 5.749], [7.738, 0.859, 7.576], [6.369, 4.601, 10.356], [0.888, 8.255, 6.008], [6.811, 3.658, 6.439], [9.906, 6.927, 10.884], [2.462, 9.665, 11.673], [4.859, 0.7, 7.393], [10.466, 4.176, 9.331], [2.873, 7.131, 11.819], [8.545, 0.857, 14.725], [3.263, 0.778, 7.827], [5.824, 3.456, 9.341], [2.931, 4.624, 10.894], [3.914, 7.117, 8.873], [10.159, 9.804, 7.711], [4.449, 1.092, 10.73], [6.037, 6.415, 6.888], [4.265, 3.652, 8.854], [6.125, 2.476, 16.048], [5.674, 2.099, 10.247], [1.502, 3.712, 9.038], [3.266, 5.584, 12.123], [0.844, 1.93, 6.554], [7.196, 6.24, 8.047], [6.655, 10.052, 5.696], [10.175, 5.834, 5.567], [0.883, 1.144, 10.796], [10.397, 5.528, 10.23], [2.39, 1.992, 7.117], [0.63, 7.991, 10.711], [1.934, 0.716, 11.932], [7.415, 8.677, 6.09], [9.19, 1.336, 12.266], [6.903, 6.893, 11.817], [3.465, 0.802, 9.44], [9.21, 0.554, 8.223], [8.287, 7.394, 8.465], [4.742, 2.059, 15.259], [6.299, 2.237, 5.832], [8.869, 8.301, 5.446], [2.198, 8.269, 10.886], [10.222, 1.77, 7.753], [3.264, 7.685, 20.072], [6.841, 2.804, 13.416], [5.84, 5.928, 11.134], [7.6, 8.695, 7.732], [9.026, 0.546, 9.811], [2.43, 9.941, 7.357], [2.638, 4.137, 14.702], [-0.001, 9.361, 15.497], [3.645, 1.698, 16.375], [2.206, 2.427, 19.963], [6.204, 8.819, 24.16], [7.23, 4.068, 14.913], [0.512, 3.789, 17.934], [2.706, 8.822, 24.162], [8.203, 7.983, 15.372], [1.567, 6.005, 19.064], [1.141, 7.786, 19.818], [7.6, 1.701, 18.897], [4.45, 6.416, 22.158], [2.436, 5.198, 15.927], [4.556, 4.07, 18.719], [4.449, 2.418, 23.734], [9.702, 6.38, 24.119], [0.952, 9.141, 22.349], [2.702, 3.567, 24.172], [8.277, 6.844, 17.695], [6.2, 1.126, 24.105], [1.296, 3.277, 14.902], [2.703, 10.256, 22.629], [0.945, 1.171, 22.149], [6.204, 10.257, 22.632], [4.448, 1.166, 22.148], [5.059, 0.798, 14.302], [9.704, 10.26, 22.635], [9.704, 8.824, 24.167], [9.543, 4.836, 20.539], [4.453, 9.139, 22.343], [7.953, 1.17, 22.153], [4.454, 7.672, 23.739], [1.006, 0.84, 19.921], [7.968, 10.231, 19.507], [0.95, 2.418, 23.739], [3.788, 5.917, 19.199], [6.197, 3.567, 24.162], [0.918, 4.091, 19.802], [8.059, 6.478, 19.666], [8.229, 3.09, 20.307], [7.955, 7.673, 23.74], [9.743, 7.416, 20.067], [6.201, 5.007, 22.638], [2.701, 5.008, 22.644], [4.208, 2.766, 20.334], [4.736, 1.581, 18.758], [0.953, 7.675, 23.744], [9.7, 1.128, 24.11], [2.391, 8.276, 14.199], [5.698, 6.488, 19.714], [9.744, -0.235, 20.439], [9.702, 5.01, 22.645], [7.956, 6.419, 22.157], [5.151, 8.557, 20.071], [6.169, 3.176, 20.63], [0.134, 6.558, 16.171], [7.953, 3.893, 22.352], [7.957, 9.141, 22.347], [2.908, 4.62, 20.602], [2.703, 6.38, 24.115], [4.096, 3.396, 14.568], [2.698, 1.125, 24.1], [0.952, 3.894, 22.357], [6.206, 6.377, 24.11], [6.204, 3.166, 18.057], [4.072, 6.756, 17.406], [4.448, 3.89, 22.347], [7.951, 2.421, 23.739], [9.7, 3.57, 24.171], [0.308, 4.518, 16.173], [9.009, 3.964, 15.548], [0.948, 6.421, 22.161], [9.071, 9.259, 13.06], [7.618, 4.42, 18.932], [6.324, 4.839, 16.636], [2.462, 5.081, 13.39], [4.204, 9.209, 13.832], [4.793, 7.582, 15.035], [6.152, 10.275, 20.598], [1.814, 0.444, 18.101], [6.542, 8.984, 13.436], [5.259, -0.021, 11.569], [9.995, 10.481, 14.082], [2.35, 7.494, 16.143], [2.409, 10.104, 20.561], [6.198, 6.956, 16.457], [9.535, 8.171, 16.819], [7.044, 0.823, 12.92], [7.126, 5.989, 14.335], [3.575, 0.26, 17.63], [3.427, 9.598, 16.162], [10.124, 2.409, 20.097], [0.78, 8.367, 17.945], [7.85, 7.58, 13.386], [7.219, 8.337, 19.638], [1.232, 0.66, 13.38], [4.766, 9.389, 18.372], [8.697, 9.567, 17.77]]}, "run_times": ["melt and quench of 2 cells with the learned potential PET-MAD, 64 runs (170 atoms): 2,594 to 6,460 s each on 4 vCPUs (AMD EPYC, Intel Xeon).", "r²SCAN relaxation, 128 runs (170 atoms): 470 to 13,228 s each on 16 vCPUs (AMD EPYC, Intel Xeon).", "HSE06 single point, 4 runs (170 atoms): 803 to 1,091 s each on 16 vCPUs (AMD EPYC)."]}